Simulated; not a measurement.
{"formula": "PdSe2", "space_group": "C2/c", "property": "Seebeck coefficient against doping and temperature", "of": {"carriers": "holes"}, "method": {"name": "Boltzmann equation at a constant relaxation time, on HSE06's bands with spin–orbit coupling, as our own script fitted them to its levels and r²SCAN's", "program": "The DFT code and BoltzTraP2 26.3.1", "known_error": "In our tests on five undoped semimetals at 300 K, it had the wrong sign in two, and missed the measured coefficients by 8 to 79 μV/K, while it gave another, Fe₂VAl, a false gap of about 1 eV. In our tests on 16 doped crystals with gaps under 1 eV in r²SCAN, it missed 66 measured coefficients by 20 μV/K in the median, and nine in ten by under 70."}, "notes": ["BoltzTraP2 interpolated the bands from 619 k-points that symmetry leaves distinct, and misses further points near the edges by about 2 meV.", "Each mass is that of one parabolic band with as many holes and the same conductivity or Seebeck coefficient. Those are of the holes alone, and count the undoped crystal's own among them.", "The values without an axis are for grains of all orientations side by side. In so low a symmetry the axes are the conductivity's principal ones, which are found anew at each doping and temperature.", "While one sign of carrier conducts, the coefficient depends on how the relaxation time changes with energy, and not on its length. The second set of values has scattering in proportion to the density of states, which in doped crystals missed measurements by more, nearly always falling short, and sometimes had the wrong sign.", "Doping only moves the Fermi level in the static crystal's bands, which is crude at 10²¹ per cm³. Phonon drag and polarons are left out, and whether the crystal can be so doped or so heated isn't calculated."], "caution": "Some of these results are doubtful; see the notes after them.", "structure": {"cell": {"a": 10.95, "b": 4.184, "c": 6.712, "beta": 124.91}, "sites": [["Pd", "4c", 0.25, 0.25, 0], ["Se", "8f", 0.109, 0.1623, 0.556]], "relaxed_in": "r²SCAN", "starting_structure": "a calculated one from the Open Quantum Materials Database"}, "values": {"net_doping_per_cm3": [1e+18, 1e+19, 1e+20, 1e+21], "seebeck_coefficient_microvolt_per_K": {"300 K": [641, 443, 251, 93], "600 K": [583, 532, 337, 152], "900 K": [-121, 296, 375, 187]}, "seebeck_coefficient_with_scattering_by_density_of_states_microvolt_per_K": {"300 K": [582, 385, 197, 57], "600 K": [209, 473, 286, 115], "900 K": [-368, -93, 322, 158]}, "seebeck_coefficient_by_axis_microvolt_per_K": {"best conducting": {"300 K": [636, 438, 246, 90], "600 K": [644, 528, 333, 150], "900 K": [-238, 212, 374, 185]}, "second": {"300 K": [640, 442, 250, 95], "600 K": [523, 532, 338, 153], "900 K": [51, 398, 375, 188]}, "third": {"300 K": [668, 470, 274, 99], "600 K": [571, 543, 347, 155], "900 K": [-65, 265, 379, 192]}}, "conductivity_over_relaxation_time_1e18_per_ohm_m_s": {"300 K": [0.05, 0.5, 4.9, 46], "600 K": [0.052, 0.45, 4.5, 42], "900 K": [0.53, 0.61, 4.1, 39]}, "conductivity_over_relaxation_time_by_axis_1e18_per_ohm_m_s": {"best conducting": {"300 K": [0.072, 0.72, 7.1, 62], "600 K": [0.07, 0.63, 6.3, 58], "900 K": [0.87, 0.83, 5.6, 53]}, "second": {"300 K": [0.062, 0.61, 6.1, 57], "600 K": [0.067, 0.56, 5.6, 53], "900 K": [0.52, 0.75, 5.1, 49]}, "third": {"300 K": [0.016, 0.16, 1.6, 18], "600 K": [0.02, 0.17, 1.7, 16], "900 K": [0.22, 0.26, 1.6, 15]}}, "undoped_seebeck_coefficient_microvolt_per_K": {"600 K": -244, "900 K": -175}, "undoped_seebeck_coefficient_with_scattering_by_density_of_states_microvolt_per_K": {"600 K": -550, "900 K": -382}, "undoped_seebeck_coefficient_by_axis_microvolt_per_K": {"best conducting": {"600 K": -395, "900 K": -281}, "second": {"600 K": -9, "900 K": -11}, "third": {"600 K": -130, "900 K": -117}}, "undoped_conductivity_over_relaxation_time_1e18_per_ohm_m_s": {"600 K": 0.033, "900 K": 0.56}, "undoped_conductivity_over_relaxation_time_by_axis_1e18_per_ohm_m_s": {"best conducting": {"600 K": 0.056, "900 K": 0.93}, "second": {"600 K": 0.031, "900 K": 0.52}, "third": {"600 K": 0.011, "900 K": 0.22}}, "undoped_carriers_of_each_sign_per_cm3": {"600 K": 2.2e+17, "900 K": 4.1e+18}, "fermi_level_below_the_valence_band_top_eV": {"300 K": [-0.13, -0.07, 0.0, 0.1], "600 K": [-0.31, -0.19, -0.07, 0.08], "900 K": [-0.4, -0.33, -0.16, 0.05]}, "conductivity_mass_in_electron_masses": {"300 K": [0.56, 0.57, 0.57, 0.62], "600 K": [0.62, 0.62, 0.63, 0.67], "900 K": [0.68, 0.68, 0.69, 0.73]}, "seebeck_mass_in_electron_masses": {"300 K": [3.1, 3.1, 3.2, 3.3], "600 K": [3.2, 3.2, 3.2, 3.1], "900 K": [3.0, 3.0, 3.0, 2.9]}, "highest_power_factor_over_relaxation_time_1e10_W_per_m_K2_s": {"300 K": 42, "600 K": 98, "900 K": 140}, "doping_at_that_power_factor_per_cm3": {"300 K": 5e+20, "600 K": 9e+20, "900 K": 1e+21}, "seebeck_coefficient_at_that_power_factor_microvolt_per_K": {"300 K": 131, "600 K": 158, "900 K": 187}, "gap_of_these_bands_eV": 0.71}, "ground_state": {"method": "r²SCAN", "program": "dft", "energy_above_hull_meV_per_atom": 0, "magnetic_order": "none"}, "notes_on_the_results": {"notes": ["The bands are r²SCAN's, corrected by a fit to HSE06's own levels at 59 k-points. Near the edges the fit misses a point that is left out of it by about 10 meV, on average.", "The bands have a gap of 0.71 eV, against a gap of 0.15 eV in r²SCAN with spin–orbit coupling. HSE06 was made self-consistent on a thin k-mesh, which can widen a narrow gap by about 0.05 eV.", "Within 0.3 eV of their top, the valence bands have maxima at a point near k = (0.99, 0.21, −0.06) (2 valleys), at a point near k = (0.02, 0, −0.2) (2 valleys, 0.02 eV lower) and at the zone-boundary point k = (0.5, 0.5, 0) (2 valleys, 0.04 eV lower). Here k is in the reciprocal axes of the conventional cell. Valleys with a barrier of under 15 meV between them count as one.", "The undoped crystal's own electrons and holes change the coefficient by 10 μV/K or more up to 10¹⁸ per cm³ at 600 K and up to 10¹⁹ at 900 K, and the second set's often at heavier doping and lower temperature too. Those values, of which some even have their sign reversed, hang on the gap, and on giving electrons and holes the same relaxation time.", "The undoped values hang on the gap, and the coefficient above all on the assumption that electrons and holes have the same relaxation time. At 300 K the gap is too wide for the sums to give them.", "The highest power factor is sought among the dopings of 10¹⁷ to 10²¹ per cm³ that give the coefficient the carriers' own sign, and leave the Fermi level within 0.5 eV of the gap. At 900 K it is still rising at one of those limits.", "The remaining notes are on the crystal's structure and ground state.", "In r²SCAN, a gap as narrow as this crystal's is often half the real one, or less."]}, "run_times": {"this_property": ["r²SCAN+SOC single point with band energies, 9 runs (6 atoms, 180 k-points): from 11 s (bands at 4 k-points) to 48 s (bands at 102 k-points) on 16 vCPUs, summing to 4.0 min.", "Gaussian-process model of a hybrid's correction to the bands, 4 runs: 1 to 2 s each on 4 vCPUs (Intel Xeon), summing to 5 s.", "HSE06+SOC single point with band energies, 3 runs (6 atoms, 36 k-points, light settings): from 2.9 min to 3.3 min (both of those: bands at 14 k-points) on 16 vCPUs (AMD EPYC), summing to 9.5 min.", "BoltzTraP2, band interpolation and Boltzmann transport (6 atoms, 5 bands, 619 irreducible k-points): 6 s on 4 vCPUs (Intel Xeon).", "BoltzTraP2, band interpolation and search for valleys (6 atoms, 5 bands, 619 irreducible k-points): 5 s on 4 vCPUs (Intel Xeon).", "Together these used 3.6 vCPU-hours."]}}